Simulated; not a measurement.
{"formula": "Bi2Ge3O9", "space_group": "P6_3/m", "property": "relaxed structure and ground state", "method": {"name": "AM05", "program": "VASP 6.6.1", "in_general": "The crystal is relaxed with density functional theory in VASP, a plane-wave PAW code, using AM05, a GGA functional, with spin. DFT starts from a learned potential's guess (PET-MAD or PET-OMat) where that lies near the starting structure, and from the starting structure too where the guess goes far. A few collinear magnetic orders are tried wherever a moment survives, and the relaxation keeps the starting symmetry unless such an order lowers it. All this is at 0 K, for perfectly ordered crystals, without zero-point energy, spin–orbit coupling, a Hubbard U or long-range dispersion forces. VASP gives the energies, forces and stresses, and our own optimiser moves the atoms and the cell, with the stress corrected for the finite cutoff.", "caveats": ["Spin–orbit coupling, which is left out, may narrow this gap. In our tests on 266 insulators with bismuth, pooled over methods from PBE and r²SCAN to hybrids and G₀W₀, it took 0.45 eV off the gap in the median, and up to 1.7."]}, "values": {"volume_Å3_per_atom": 15.28, "density_g_per_cm3": 6.05, "band_gap_eV": 3.14, "least_direct_gap_eV": 3.14, "magnetic_order": "none"}, "structure": {"cell": {"a": 7.005, "c": 10.07}, "sites": [["Bi", "4f", "1/3", "2/3", 0.0209], ["Ge", "6h", 0.29, 0.0702, 0.25], ["O", "6h", 0.063, 0.7964, 0.25], ["O", "12i", 0.0734, 0.6467, 0.6047]], "relaxed_in": "AM05", "starting_structure": "a measured one from the Crystallography Open Database", "before_relaxation": {"space_group": "P6_3/m", "cell": {"a": 7.006, "c": 9.786}, "sites": [["Bi", "4f", "1/3", "2/3", 0.0264], ["Ge", "6h", 0.2917, 0.0778, 0.25], ["O", "6h", 0.07, 0.803, 0.25], ["O", "12i", 0.082, 0.651, 0.605]]}}, "measured": ["Measured at an unlisted temperature: a = 7.006 Å and c = 9.786 Å (Zeitschrift für Kristallographie, 1979; COD 9008278). The relaxed volume is 2.9% larger. In the measured cell, the relaxed fractional coordinates put every atom within 0.06 Å of its measured place."], "notes_on_the_results": {"notes": ["Relaxed Bi₂Ge₃O₉: space group P6_3/m, 28 atoms in the primitive cell, 15.28 Å³ per atom, 6.05 g/cm³", "Neighbours: Bi has 6 O (3 at 2.16 and 3 at 2.72 Å) [BiO₃ trigonal pyramid]. Ge has 4 O (2 at 1.74, 1 at 1.76 and 1 at 1.78 Å) [GeO₄ tetrahedron, angles 102 to 114°]. O1 has 2 Ge at 1.76 and 1.78 Å (128° apart). O2 has 1 Ge at 1.74 Å and 2 Bi at 2.16 and 2.72 Å. The shortest Ge–Ge distance is 3.18 Å and Bi–Ge 3.60 Å.", "The strongest bonds, judged by their lengths, form layers, but the longer bonds between those, of which the shortest is Bi–O at 2.72 Å, add up to enough for the network to count as three-dimensional. They wouldn't if all were about 0.1 Å longer, so calling it three-dimensional says little about how firmly the layers hold.", "Elemental O couldn't be calculated in AM05, so there is no formation energy.", "Magnetism: no moments survive from a start with parallel spins.", "Band gap (AM05): 3.14 eV, direct, at Γ. Spin–orbit coupling, which is left out, may narrow this gap. In our tests on 266 insulators with bismuth, pooled over methods from PBE and r²SCAN to hybrids and G₀W₀, it took 0.45 eV off the gap in the median, and up to 1.7."]}, "run_times": {"this_calculation": ["VASP, AM05 single point (28 atoms, 18 k-points, spin-polarised, light settings): 38 min on 32 vCPUs (AMD EPYC).", "The learned potential PET-OMat, finite-difference Hessian to precondition DFT's relaxation, 2 runs (28 atoms): 8 s each on 4 vCPUs (Intel Xeon).", "VASP, AM05 relaxation, 2 runs (28 atoms): 3.6 min (18 k-points, 4 steps) and 11 min (75 k-points, 5 steps) on 32 vCPUs (AMD EPYC).", "VASP, AM05 single point with band energies (28 atoms, 48 k-points, bands at 27 k-points): 4.0 min on 32 vCPUs (AMD EPYC).", "Together these used 30 vCPU-hours."]}}